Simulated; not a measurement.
{"formula": "Li2TlScI6", "space_group": "R3", "property": "Bader charges", "method": {"name": "r²SCAN+rVV10, with Bader's analysis of the density", "program": "our DFT code", "known_error": "In our tests on over 100 crystals, our DFT code's and VASP's mean charges of an element differed by 0.01 e in the median, and by about 0.3 e at most, in perchlorates, where our DFT code's match a calculation with all the electrons."}, "notes": ["A Bader charge is not an oxidation state: in a salt it's usually smaller, and in an alloy it also counts how the atoms share the space.", "Our own script averages the atoms' charges, and gives any maximum of the density on a bond between two like atoms of a non-metal or metalloid to those atoms.", "The values leave out spin–orbit coupling.", "The remaining notes are on the crystal's structure and ground state.", "The gap of a halide in r²SCAN+rVV10 is typically 25 to 35% too narrow, by our tests.", "With spin–orbit coupling a gap in r²SCAN+rVV10 is usually too narrow, so it needn't be nearer the real one than the gap without."], "values": {"mean_charges_e": {"Li": 0.91, "Tl": 0.59, "Sc": 1.81, "I": -0.7}, "mean_basin_volumes_Å3": {"Li": 4.3, "Tl": 32.0, "Sc": 11.6, "I": 49.4}}, "structure": {"cell": {"a": 7.591, "c": 21.083}, "sites": [["Li", "3a", 0, 0, 0], ["Li", "3a", 0, 0, 0.4878], ["Tl", "3a", 0, 0, 0.1858], ["Sc", "3a", 0, 0, 0.6712], ["I", "9b", 0.0088, 0.609, 0.253], ["I", "9b", 0.0136, 0.3372, 0.41]], "relaxed_in": "r²SCAN+rVV10", "starting_structure": "a calculated one from the Alexandria database"}, "ground_state": {"method": "r²SCAN+rVV10", "program": "our DFT code", "energy_above_hull_meV_per_atom": 46, "magnetic_order": "none"}, "run_times": {"this_property": ["Our DFT code, r²SCAN+rVV10 single point with Bader charges (10 atoms, 5×5×5 k-mesh): 55 s on 4 vCPUs (Intel Xeon)."]}}